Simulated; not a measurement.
{"formula": "MgCdTe2", "space_group": "Pmc2_1", "property": "point defect", "of": {"defect": "N on Te's site", "site": ["Te", "2b", 0.5, 0.3293, 0.1211]}, "method": {"name": "r²SCAN+rVV10 supercell at one k-point, searched from several starting structures in PBEsol, corrected for its size, and set against HSE06's band edges", "program": "VASP 6.6.1, with our DFT code for the band edges and the permittivity, and pydefect 0.10.1 for the correction", "known_error": "Twenty-four acceptors' levels were 0.26 eV from measured ones on average, and mostly too deep; formation energies were 0.5 eV off for Schottky and Frenkel pairs, nearly all in halides, and a like calculation of neutral oxygen vacancies was 0.8 eV off."}, "notes": ["Charges from +3 to −1 were calculated, in a supercell of 48 atoms whose images lie 10.9 Å apart. There, at one mean-value k-point, away from Γ, VASP relaxed 15 defect structures with PBEsol, and then, with r²SCAN+rVV10, the best at each charge that the defect held. A relaxation stops, often at its first step in the second functional, once it is predicted to gain under 4 meV more in the first or 8 meV in the second, and that gain is counted. One that runs out of steps may have up to 50 meV left. The size correction (after Kumagai and Oba) uses a static permittivity of 8.3 to 8.8 by axis. Of two sites it is on the one that is lowest at a charge of −1, by 0.01 eV in PBEsol. Its other charges were started only there, and on another site its levels may differ.", "Only the nearest neighbours are listed, so longer bonds may be left out.", "The remaining notes are on the crystal's structure and ground state.", "The gap in r²SCAN+rVV10 is typically 20 to 30% too narrow, by our tests.", "With spin–orbit coupling a gap in r²SCAN+rVV10 is usually too narrow, so it needn't be nearer the real one than the gap without."], "caution": "Some of these results are doubtful; see the notes after them.", "values": {"stable_charges": null, "transition_levels": null, "formation_energy_with_fermi_level_at_valence_band_top_eV": null, "formation_energy_with_fermi_level_in_mid_gap_eV": null}, "structure": {"cell": {"a": 4.588, "b": 7.908, "c": 7.498}, "sites": [["Mg", "2a", 0, 0.1665, 0], ["Cd", "2b", 0.5, 0.3332, 0.4986], ["Te", "2a", 0, 0.1639, 0.6283], ["Te", "2b", 0.5, 0.3293, 0.1211]], "relaxed_in": "r²SCAN+rVV10", "starting_structure": "a calculated one from the Alexandria database"}, "ground_state": {"method": "r²SCAN+rVV10", "program": "our DFT code", "energy_above_hull_meV_per_atom": 4, "magnetic_order": "none"}, "notes_on_the_results": {"notes": ["The band edges are HSE06's, by our DFT code, 2.4 eV apart. Aligned by the mean electrostatic potential, HSE06's valence-band top lies 0.25 eV below r²SCAN+rVV10's, and its conduction-band bottom 0.11 eV above r²SCAN+rVV10's, whose gap is 2.06 eV with the supercell's settings. These values leave out spin–orbit coupling, which narrows the ground state's gap by 0.25 eV. Unless it is said below, a deep level stays put while those edges move, so its depth changes by that edge's shift.", "The defect's levels aren't settled, since at a charge of +3 the whole cell rearranged. Started from the same rearrangement, the perfect supercell gains nothing that matters in PBEsol, so the rearrangement is the defect's own, and reaches too far for this cell.", "The study goes on without counting those runs of the defect, so none of the numbers below is settled. That leaves no calculated state at a charge of +3, though one there may be stable. It may lie far lower, so any formation energy below may be far too high, and any charge beyond those that were calculated is a guess. As the Fermi level rises through the gap, the defect's charge goes from +1 to 0, then −1. (+1/0) isn't settled: it comes out 0.04 eV above the valence-band top and 2.38 eV below the conduction-band bottom, but would move towards the trapped hole's level by as much as that one is too deep. The crossing (+1/−1) doesn't depend on that, and lies 0.10 eV above the valence-band top. (0/−1) lies 0.15 eV above the valence-band top and 2.26 eV below the conduction-band bottom: its hole traps itself on a single Te (one with 2 Cd and 2 Mg neighbours), though it is at the point of spreading. That comes from the closed shell's own orbital, counted from the band edge, which avoids the self-interaction that spreads such a carrier. This level moves with that edge, so HSE06's shift is no part of its depth. In our tests a carrier that spreads this far over its neighbours came out 0.2 to 0.3 eV too deep in a cell of the usual size. So this acceptor may really be shallow.", "At a charge of −1, it has 2 Mg at 2.03 Å and 2 Cd at 2.21 Å, where Te had 2 Mg at 2.78 Å and 2 Cd at 2.83 Å, and 2 Mg atoms have moved 0.7 Å towards the defect's site. At a charge of +1, it has 2 Mg at 2.07 Å, 1 Te at 2.16 Å and 1 Cd at 2.28 Å, where Te had 2 Mg at 2.78 Å and 2 Cd at 2.83 Å (of which 1 Cd is now 4.83 Å away), and lies 1.3 Å off the site, and one Te atom has moved 1.2 Å towards the defect's site. At a charge of 0 the defect has the trapped hole. 44% of its orbital is on one Te, with 8% on another Te, 4.4 Å away. The first Te's 2 bonds to Mg, of 2.81 Å, lengthen by between 0.16 and 0.20 Å, and its 2 bonds to Cd, of 2.84 to 2.95 Å, lengthen by between 0.15 and 0.28 Å.", "Formation energy, not settled: 2.14 eV with the Fermi level in mid-gap (3.16 eV at the valence-band top and 0.94 eV at the conduction-band bottom), under the conditions of growth that favour the defect most, with chemical potentials, counted from the elements at 0 K, of −1.03 eV for N and −1.03 eV for Te, in equilibrium with elemental Cd, N₂ gas at 1000 K and 1 bar and solid MgTe from the Materials Project. These energies put the crystal 4 meV per atom above its competing phases of other formulas, which is within the functional's error, so it is taken as level with them, which narrows the chemical potentials' range or fixes them.", "At a charge of 0 the defect can capture an electron from the conduction-band bottom, which frees 2.26 eV. Its luminescence isn't settled, since its levels aren't, so these numbers are only for information. The atoms then move, by 3.6 amu^½ Å in mass-weighted distance, and give 0.46 eV to phonons, so the emission peaks at 1.81 eV. Of that relaxation, 0.07 eV is the correction for the cell's size, mostly for the ions' polarisation beyond it. The motion and its forces are only those within the cell. By the forces that set off that motion, the phonons' mean energy is 28 meV, and so the Huang–Rhys factor is 16. That makes the band 0.27 eV wide at half its height in the cold, and 0.38 eV at 300 K. The two states' parabolas cross 1.8 eV up, which is the classical barrier to capture without light. Any error in HSE06's gap passes into these energies.", "At a charge of +3 at least one starting structure didn't settle, or rearranged the whole cell, and is left out.", "These further numbers aren't settled. A state at a charge of +3 isn't counted, since the whole cell rearranged. If it is counted, then by r²SCAN+rVV10's own states, at +3, +2, +1, 0 and −1, without the trapped one, (+3/+1) lies 0.01 eV above the valence-band top.", "Another form of this crystal is 1 meV per atom lower, so this one may be unstable to a distortion that this supercell can't hold."]}, "run_times": {"this_property": ["Our DFT code, r²SCAN single point, 2 runs (8 atoms): 8 s (45 k-points) and 16 s (144 k-points) on 4 vCPUs (AMD EPYC).", "Our DFT code, r²SCAN single point with band energies, 3 runs (8 atoms): from 9 s (45 k-points, bands at 4 k-points) to 16 s (45 k-points, bands at 48 k-points) on 4 vCPUs (AMD EPYC), summing to 37 s.", "Our DFT code, HSE06 single point with band energies (8 atoms, 45 k-points, bands at 2 k-points): 67 s on 16 vCPUs (AMD EPYC).", "Our DFT code, r²SCAN DFPT Γ-point phonons, permittivity and Born charges with their ground state (8 atoms, 54 k-points, 128-point k-mesh for the density and further k-points of its own for the field's response): 78 s on 16 vCPUs (AMD EPYC).", "pydefect, finite-size charge corrections, 24 runs: 2 to 3 s each on 4 vCPUs, summing to 51 s.", "Its runs, timed or not, include those on the perfect crystal, and any on an element, but not those behind its hull of competing phases."]}}